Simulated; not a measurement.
{"formula": "Sc2Co", "space_group": "I4/mcm", "property": "an error bar on a formation energy", "method": {"name": "BEEF-vdW's ensemble, starting from the crystal as relaxed in r²SCAN", "program": "VASP 6.6.1", "settings": {"compare": "elements"}, "run_in": "BEEF-vdW", "as_run": ["Energies in BEEF-vdW, by VASP. Each spread is one standard deviation over its ensemble of functionals, with the structures and densities held.", "The crystal was relaxed again in BEEF-vdW, from its ground state's magnetic order, and its volume fell by 0.4% and it lost its moments."], "by_quantity": ["formation energy: BEEF-vdW, with its ensemble's spread"], "in_general": "The crystal, its elements and competing phases are relaxed in BEEF-vdW, which has an ensemble of variants (Wellendorff et al., 2012). All variants are GGAs with the same dispersion, so their spread misses shared errors. Of our 124 nonmagnetic compounds, 65% had a measured enthalpy within one spread. BEEF-vdW's formation enthalpies averaged 0.18 eV per atom too shallow for insulators, 0.12 for carbides, nitrides and borides, and about right for intermetallics. VASP gives the energies, their parts, forces and stresses, and ASE makes the ensemble's members from the parts. Our own scripts step the structures to their minima, take differences between phases, and work out the members' spread and shares."}, "notes": ["Energies in BEEF-vdW, by VASP. Each spread is one standard deviation over its ensemble of functionals, with the structures and densities held.", "It wasn't set against any competing phase.", "All the ensemble's functionals are GGAs, so its spread leaves out what a U or exact exchange would do to d or f electrons with moments. Our 124 test compounds had no moments."], "values": {"formation_energy_in_BEEF-vdW_in_eV_per_atom": -0.243, "spread_of_the_formation_energy_over_BEEF-vdW's_ensemble_in_eV_per_atom": 0.096}, "structure": {"cell": {"a": 6.325, "c": 5.623}, "sites": [["Sc", "8h", 0.1797, 0.6797, 0], ["Co", "4a", 0, 0, 0.25]], "relaxed_in": "r²SCAN", "starting_structure": "a measured one from the Crystallography Open Database"}, "notes_on_the_results": {"notes": ["The crystal was relaxed again in BEEF-vdW, from its ground state's magnetic order, and its volume fell by 0.4% and it lost its moments.", "Formation energy: −0.243 eV per atom, with a spread of 0.096, from hcp Sc (space group P6_3/mmc, ferromagnetic in BEEF-vdW, unlike the real metal) and ferromagnetic hcp Co (space group P6_3/mmc)."], "on_the_method": {"uncertainty_of_the_calculation": {"formation energy": "0.1 eV per atom"}}}, "run_times": {"this_calculation": ["VASP, BEEF-vdW single point, 4 runs (12 atoms): from 2.5 min (24 k-points, spin-polarised, light settings) to 11 min (200 k-points, spin-polarised) on 16 vCPUs (AMD EPYC), summing to 28 min.", "The learned potential PET-OMat, finite-difference Hessian to precondition DFT's relaxation, 2 runs (12 atoms): 8 to 11 s each on 4 vCPUs (AMD EPYC).", "VASP, BEEF-vdW relaxation, 2 runs (12 atoms): 11 min (96 k-points, 4 steps) and 15 min (200 k-points, 3 steps) on 16 vCPUs (AMD EPYC).", "VASP, BEEF-vdW single point with its error ensemble, 3 runs: from 63 s (2 atoms, 5,733 k-points, spin-polarised) to 5.0 min (12 atoms, 200 k-points) on 16 vCPUs (AMD EPYC), summing to 7.6 min.", "Together these used 16 vCPU-hours."]}}